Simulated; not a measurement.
{"formula": "CaCu3Ga2Ru2O12", "space_group": "Pn-3", "property": "effective masses", "method": {"name": "r²SCAN without spin–orbit coupling or phonons, as the bare bands' conductivity masses, averaged over each edge's carriers at 300 K", "program": "The DFT code and BoltzTraP2 26.3.1", "known_error": "We have no test on magnets, whose masses depend strongly on the functional."}, "notes": ["The distance to the next band is the least at one k-point, among the states within 0.1 eV of the edge.", "A density-of-states mass is that of one band with both spins which would hold as many carriers.", "The moments are held in their order, which a real crystal may have lost at 300 K. Another order, even of nearly the same energy, can halve or double a heavy mass.", "The remaining notes are on the crystal's structure and ground state.", "r²SCAN can choose the wrong magnetic order, or give one to a crystal that really has none."], "caution": "Some of these results are doubtful; see the notes after them.", "values": {"electron_mass_mₑ": 1.9, "electron_density_of_states_mass_mₑ": 2.3, "effective_density_of_conduction_states_at_300_K_per_cm3": 8.8e+19, "conduction_bottom_at": "Γ", "distance_to_the_next_conduction_band_of_its_spin_eV": 0.0, "distance_to_the_conduction_bottom_of_the_other_spin_eV": 0.65, "hole_mass_mₑ": 0.86, "hole_density_of_states_mass_mₑ": 1.4, "effective_density_of_valence_states_at_300_K_per_cm3": 4e+19, "valence_top_at": "R", "distance_to_the_next_valence_band_of_its_spin_eV": 0.0, "distance_to_the_valence_top_of_the_other_spin_eV": 0.09}, "structure": {"origin_choice": 2, "cell": {"a": 7.361}, "sites": [["Ca", "2a", 0.25, 0.25, 0.25], ["Cu", "6d", 0.25, 0.75, 0.75], ["Ga", "4b", 0, 0, 0], ["Ru", "4c", 0.5, 0.5, 0.5], ["O", "24h", 0.0561, 0.5743, 0.7513]], "relaxed_in": "r²SCAN", "starting_structure": "a calculated one from the Alexandria database"}, "ground_state": {"method": "r²SCAN", "program": "dft", "energy_above_hull_meV_per_atom": 0, "magnetic_order": "ferrimagnetic"}, "notes_on_the_results": {"notes": ["Two bands of one spin meet at the conduction bottom, to within 5 meV.", "Three bands of one spin meet at the valence top, to within 5 meV.", "The gap of these bands, 0.51 eV, is well under HSE06's, 1.83, but HSE06 can overstate the gaps of such compounds, so either may be the nearer.", "The real crystal may be a metal, without these band edges.", "The remaining notes are on the crystal's structure and ground state.", "Learned potentials relaxed some other structures of this formula and put them higher, and DFT didn't calculate them, so one may still be lower.", "Without a U, the gap in r²SCAN of a compound with moments on an open d shell can be several times too narrow.", "The ground state leaves out spin–orbit coupling, which is strong on Ru, and can change or remove the moments, and with them the order and any gap."]}, "run_times": {"this_property": ["r²SCAN single point with band energies, 8 runs (40 atoms, 5×5×5 k-mesh, spin-polarised): from 26 s (bands at 29 k-points) to 4.5 min (bands at 160 k-points) on 16 vCPUs (Intel Xeon), summing to 15 min.", "BoltzTraP2, band interpolation and Boltzmann transport (40 atoms, 18 bands, 206 irreducible k-points): 7 s on 4 vCPUs (AMD EPYC).", "Together these used 4.1 vCPU-hours."]}}